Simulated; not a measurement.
{"formula": "CoGa2TiO6", "space_group": "R3", "property": "spontaneous polarisation and its reversal", "method": {"name": "r²SCAN+U (U = 2.3 eV on Co and 1.4 eV on Ti), by the Berry phase along a path from a relaxed non-polar structure, at 0 K", "program": "The DFT code, with our own scripts for that structure, the path, the branch and the barrier", "known_error": "In our tests on 22 ferroelectric phases, the polarisation at 0 K was typically 28% from the one measured at finite temperature and usually too high, by half or more in all five with barriers under 5 meV per atom. At worst it was 6.6 times the measured one in SrBi₂Ta₂O₉ and 3.5 times in Sn₂P₂S₆, or 1.9 and 2.3 times other published values, which we took up only after seeing those misses. No measurement tests the barrier or the field."}, "notes": ["The polarisation is the change from the reference, a non-polar structure halfway to the reversed crystal, on the one branch that the Berry phase follows over 10 points of a path from there to the crystal, which are interpolated and not relaxed. It is the charge that this route carries, and one that moves other atoms, or turns whole molecules, can give another size or the opposite sign.", "The shifts of the crystal's sites run from the reference to the crystal, and are measured from the mean of the O atoms.", "References were sought only in the cell of the crystal's magnetic order. An antipolar order that needs a larger cell wasn't tried, and could lie far lower, even below the crystal.", "The remaining notes are on the crystal's structure and ground state.", "In our tests on oxides, the gap in r²SCAN with a U missed measured ones by 0.5 eV on average, and was about as often too wide as too narrow.", "r²SCAN+U can choose the wrong magnetic order, or give one to a crystal that really has none."], "caution": "Some of these results are doubtful; see the notes after them.", "structure": {"cell": {"a": 5.047, "c": 13.611}, "sites": [["Co", "3a", 0, 0, 0], ["Ga", "3a", 0, 0, 0.2161], ["Ga", "3a", 0, 0, 0.7122], ["Ti", "3a", 0, 0, 0.5042], ["O", "9b", -0.0004, 0.3151, 0.1124], ["O", "9b", 0.049, 0.6857, 0.2751]], "relaxed_in": "r²SCAN+U (U = 2.3 eV on Co and 1.4 eV on Ti)", "starting_structure": "a calculated one from the Alexandria database"}, "values": {"spontaneous_polarisation_μC_per_cm2": 114, "switching_barrier_upper_bound_meV_per_atom": 121, "polar_well_depth_upper_bound_meV_per_atom": null, "ideal_switching_field_upper_bound_MV_per_cm": null, "its_components_along_the_axes_μC_per_cm2": {"c": -114}, "quanta_between_branches_μC_per_cm2": {"c": 218}, "shifts_along_the_polarisation_Å": {"Co": 0.37, "Ga1": 1.51, "Ga2": 0.21, "Ti": 0.31, "O1": -0.11, "O2": 0.11}, "reference_band_gap_eV": 2.73, "reference_energy_above_the_crystal_meV_per_atom": null, "reference_structure": {"space_group": "R-3", "cell": {"a": 5.104, "c": 13.922}, "sites": [["Co", "3a", 0, 0, 0], ["Ga", "6c", 0, 0, 0.2997], ["Ti", "3b", 0, 0, 0.5], ["O", "18f", 0.0031, 0.3013, 0.4107]]}}, "ground_state": {"method": "r²SCAN+U", "program": "dft", "energy_above_hull_meV_per_atom": 63, "magnetic_order": "antiferromagnetic"}, "notes_on_the_results": {"notes": ["Those differ slightly, which adds to the error of any difference between the runs, and can by itself fail a check.", "Relaxed with its symmetry held, the reference came out 39.8 meV per atom above the crystal. It is given with its own axes, origin and order of sites.", "The path has a hump, 46% of the way from the crystal to the reference. It may be far smaller or absent on a better path, and another route could be easier. Without the hump, the barrier would be the reference's own height.", "The ideal field, which is too unsure to be given as a value, came out as at most 66.1 MV/cm, from the path's steepest slope of the energy against the polarisation, with the whole crystal turning over at once. Real crystals switch at far lower fields, by moving the walls between domains, if they don't break down first.", "The path has a gap at every point that was calculated.", "Another reference, in space group R32, lies 189 meV per atom above the crystal. Its unrelaxed path's barrier is 189 meV per atom. By that route the polarisation would be 104 μC/cm² along +c, since other atoms end in other places, and so more or less charge is carried across the crystal.", "With a U this crystal's electrons have several states, which weren't searched again in the reference. That could therefore lie lower, so its energy, the well's depth and the field aren't given as values. Where a reference slides back into the crystal, it is relaxed again from a symmetric filling of the orbitals, which can leave it tens of meV per atom too high."]}, "run_times": {"this_property": ["r²SCAN+U relaxation, 2 runs (20 atoms, 49 k-points, spin-polarised): 26 s (6 steps) and 35 s (8 steps) on 16 vCPUs (Intel Xeon).", "r²SCAN+U single point, 2 runs (20 atoms, spin-polarised): 42 s (196 k-points) and 46 s (242 k-points) on 16 vCPUs (Intel Xeon).", "r²SCAN+U single point with band energies, 4 runs (20 atoms, spin-polarised): from 29 s (242 k-points, bands at 7 k-points) to 51 s (196 k-points, bands at 10 k-points) on 16 vCPUs (Intel Xeon), summing to 2.9 min.", "r²SCAN+U single point with Berry-phase polarisation, 16 runs (20 atoms, 5×5×5 k-mesh, spin-polarised): 12 to 26 s each on 16 vCPUs (Intel Xeon), summing to 4.6 min.", "r²SCAN+U single point with Berry-phase polarisation (20 atoms, 5×5×5 k-mesh, spin-polarised): 2.6 min on 4 vCPUs (AMD EPYC).", "r²SCAN+U single point with Berry-phase polarisation (20 atoms, 5×5×5 k-mesh, spin-polarised): 61 s on 16 vCPUs (Intel Xeon).", "Together these used 3.1 vCPU-hours."]}}